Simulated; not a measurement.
{"formula": "CaIrZnGe", "space_group": "R3m", "property": "Bader charges", "method": {"name": "r²SCAN, with Bader's analysis of the density", "program": "our DFT code", "known_error": "In our tests on over 100 crystals, our DFT code's and VASP's mean charges of an element differed by 0.01 e in the median, and by about 0.3 e at most, in perchlorates, where our DFT code's match a calculation with all the electrons."}, "notes": ["A Bader charge is not an oxidation state: in a salt it's usually smaller, and in an alloy it also counts how the atoms share the space.", "Our own script averages the atoms' charges, and gives any maximum of the density on a bond between two like atoms of a non-metal or metalloid to those atoms.", "Electrons between the atoms, as in an electride, count as an atom's unless the density has a maximum there.", "The values leave out spin–orbit coupling."], "values": {"mean_charges_e": {"Ca": 1.42, "Ir": -1.43, "Zn": 0.08, "Ge": -0.07}, "mean_basin_volumes_Å3": {"Ca": 14.5, "Ir": 27.4, "Zn": 18.9, "Ge": 20.0}}, "structure": {"cell": {"a": 4.248, "c": 15.502}, "sites": [["Ca", "3a", 0, 0, 0], ["Ir", "3a", 0, 0, 0.1913], ["Zn", "3a", 0, 0, 0.8001], ["Ge", "3a", 0, 0, 0.5453]], "relaxed_in": "r²SCAN", "starting_structure": "a calculated one from the Alexandria database"}, "ground_state": {"method": "r²SCAN", "program": "our DFT code", "energy_above_hull_meV_per_atom": 114, "magnetic_order": "none"}, "run_times": {"this_property": ["Our DFT code, r²SCAN single point with Bader charges (4 atoms, 2,560 k-points): 26 s on 4 vCPUs (AMD EPYC)."]}}